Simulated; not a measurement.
{"formula": "Ba2Rh3IrSb4", "space_group": "P-4m2", "property": "magnetic ground state among collinear orders", "method": {"name": "r²SCAN", "program": "dft", "known_error": "On metals with no moment on V to Ni or in an f shell in our tests, it told rightly whether a magnet has a net moment or is an antiferromagnet in 4 of 7, gave moments to 7 of 18 that have no magnetic order, and made weak magnets' moments several times too large. Its competing phases and elements may have used any of our builds. Put on one zero, their energies agreed within 0.13 meV per atom in nine of ten, but about one magnetic run in fifty ended in another state."}, "notes": ["The moments are spins alone, and a site's is that within a sphere whose radius is about 0.4 of its atom's shortest bond.", "A label such as Rh1 counts that element's sites, in the structure's order.", "The values with spin–orbit coupling rest on a further run, with no atom moved and the spins started along c. All the others leave it out."], "caution": "Some of these results are doubtful; see the notes after them.", "values": {"magnetic_order": "antiferromagnetic", "kind_of_order_is_decided_in_this_method": false, "net_moment_μB_per_formula_unit": 0.0, "site_moments_μB": {"Rh1": [0.37, -0.37], "Ir": [0.31, -0.31]}, "with_spin_orbit": {"sizes_of_spin_moments_μB": {"Rh": 0.0, "Ir": 0.0}}, "without_it_on_the_same_k_points": {"sizes_of_spin_moments_μB": {"Rh": {"from": 0.01, "to": 0.37}, "Ir": 0.31}}, "list_of_orders": [{"order": "the ground state's order (spins opposed in all of the Rh1–Rh1 pairs at 10.68 Å)", "energy_meV_per_magnetic_atom": -0.8}, {"order": "parallel spins", "energy_meV_per_magnetic_atom": 0}, {"order": "no moments", "energy_meV_per_magnetic_atom": 7.6}]}, "structure": {"cell": {"a": 4.65, "c": 10.721}, "sites": [["Ba", "2g", 0, 0.5, 0.251], ["Rh", "1a", 0, 0, 0], ["Rh", "2g", 0, 0.5, 0.6197], ["Ir", "1b", 0.5, 0.5, 0], ["Sb", "1c", 0.5, 0.5, 0.5], ["Sb", "1d", 0, 0, 0.5], ["Sb", "2g", 0, 0.5, 0.8746]], "relaxed_in": "r²SCAN", "starting_structure": "a calculated one from the Alexandria database"}, "ground_state": {"method": "r²SCAN", "program": "dft", "energy_above_hull_meV_per_atom": 48}, "notes_on_the_results": {"notes": ["By their coarse meshes of k-points, the list's energies can be several meV off.", "The magnetic order is undecided, since the lowest states are too close to rank with confidence. One of them has a net moment of 0.7 μB per formula unit, and the values are for another. Spins are parallel out to 10.40 Å, and opposed in all of the Ir–Ir pairs at 10.72 Å and in all of the Rh1–Rh1 pairs at 10.72 Å. The spins form alternating (001) layers, 10.7 Å apart. DFT often gives a metal weak moments that the real one lacks, so this one's may not be real.", "This is the lowest state found from 11 collinear starts. The list's distances and energies, per magnetic atom, are from rougher runs with fewer k-points, on the structure relaxed from parallel spins. With the two compared states relaxed and with the full k-points, this state lies 0.5 meV per magnetic atom below parallel spins. The atoms that count as magnetic here are 1/3 of the Rh and all of the Ir.", "Spin–orbit coupling takes the ground state's density of states at the Fermi level from 0.50 to 0.61 per eV per atom.", "The moments vanish in a run with spin–orbit coupling, so the magnetic order that is given may exist only without it."]}}